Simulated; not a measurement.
{"formula": "CsTlTiF6", "space_group": "P312", "property": "refractive index and optical absorption", "method": {"name": "r²SCAN by independent particles, moved to HSE06's gap, without excitons, local fields, phonons or spin–orbit coupling", "program": "dft", "known_error": "In our tests on 54 crystals with direct gaps over 1.2 eV, it missed the refractive index measured below the gap by 3% on average, while Abbe numbers were about a quarter too high, and absorption near the edge was often only half the measured."}, "notes": ["If p, d or f levels of Tl form a band edge, spin–orbit coupling mixes them, which can brighten a weak or forbidden transition, though not one that parity forbids, and can shrink the spread between polarisations.", "The onsets share the error of HSE06's gap. We have no test on such crystals, and in our tests on other compounds of early transition metals HSE06 was usually wider than the measured gap, mostly an edge of absorption, by 0.4 to 1.0 eV.", "In our tests on five halides of Tl or Pb, HSE06's gap with the coupling was 0.4 to 1.0 eV narrower than the measured one.", "Coordinates of k are in the reciprocal axes of the conventional cell.", "The remaining notes are on the crystal's structure and ground state.", "The gap of a halide in r²SCAN is typically 25 to 35% too narrow, by our tests."], "structure": {"cell": {"a": 6.453, "c": 5.572}, "sites": [["Cs", "1a", 0, 0, 0], ["Tl", "1d", "1/3", "2/3", 0.5], ["Ti", "1f", "2/3", "1/3", 0.5], ["F", "6l", 0.4271, 0.0942, 0.692]], "relaxed_in": "r²SCAN", "starting_structure": "a calculated one from the Alexandria database"}, "values": {"refractive_index_at_long_wavelengths": 1.55, "electronic_permittivity": 2.41, "refractive_index_at_589_nm": 1.58, "refractive_index_at_589_nm_by_polarisation": {"across c": 1.59, "along c": 1.55}, "birefringence_at_long_wavelengths": 0.034, "birefringence_at_589_nm": 0.038, "abbe_number": 36, "onset_of_direct_absorption_at_1_per_μm_eV": 5.33, "onset_above_band_gap_eV": 0.04, "onset_of_direct_absorption_at_10_per_μm_eV": 5.33, "direct_absorption_at_589_nm_per_μm": 0, "efficiency_of_an_ideal_solar_cell_0.5_μm_thick_by_direct_absorption_percent": 0.0}, "ground_state": {"method": "r²SCAN", "program": "dft", "energy_above_hull_meV_per_atom": 52, "magnetic_order": "none"}, "notes_on_the_results": {"notes": ["Every transition is moved up by 1.04 eV, which makes the least direct gap 5.33 eV, as in HSE06. The band gap in HSE06 is 5.29 eV, and without phonons nothing is absorbed between the two.", "The transition across r²SCAN's least direct gap, at a point near k = (0.35, 0.3, 0.48), is weak: its Kane energy 2|p|²/m is 0.60 eV, as a mean over polarisations (0.89 across c and 0.01 along c). That is summed over the 3 transitions within about 0.03 eV of the lowest. The first transition at that point whose mean Kane energy is 1 eV or more lies 1.20 eV higher. But absorption is strong just above that gap, so the transition across the least direct gap doesn't describe the edge.", "Some polarisation reaches 1 per μm at 5.33 eV, and each has done so by 6.47 eV. But they don't all reach it at once until 6.67 eV. By axis, it is first reached at 5.33 eV across c and 6.46 eV along c.", "Up to 12 eV, the mean ε₂, smoothed by 0.1 eV, has 5 peaks, of which the lowest in energy and the most prominent are 2.3 at 5.4 eV, 4.2 at 7.3 eV, 3.5 at 8.2 eV and 2.6 at 9.9 eV."]}, "run_times": {"this_property": ["HSE06 single point with band energies (9 atoms, 36 k-points, bands at 7 k-points): 23 s on 16 vCPUs (Intel Xeon).", "r²SCAN single point with independent-particle optics (9 atoms, 96 k-points, 82 bands, k·p interpolation between the k-points): 22 s on 4 vCPUs (AMD EPYC).", "r²SCAN single point with independent-particle optics (9 atoms, 96 k-points, 1 k-point for the optics, 25 empty bands): 9 s on 4 vCPUs (AMD EPYC).", "Together these used 8.2 vCPU-minutes."]}}